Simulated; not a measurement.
{"formula": "CuFeS2", "space_group": "I-42d", "property": "sound speeds, the Debye temperature, and rough estimates of the thermal conductivity", "method": {"name": "Christoffel's equation for sound, starting from the crystal as relaxed in revPBE+D3", "program": "dft", "run_in": "revPBE+D3", "by_quantity": ["Debye temperature, longitudinal speed of sound, transverse speed of sound: revPBE+D3, from the elastic constants"], "in_general": "The elastic constants, from strained cells in the ground state's own method, give the speeds and the Debye temperature. Cahill's model gives the conductivity of a glass, and Slack's formula a rough one for the crystal, with no scattering calculated and the anharmonicity guessed from Poisson's ratio. In our test on 51 measured crystals, with r²SCAN's elastic constants, Slack's was typically off by a factor of 2.6, either way. The ground state's own program gives the stresses. Our own scripts fit the elastic constants to them, and apply the published formulas.", "caveats": ["The ground state's runs didn't search the filling of the open d or f shell, so a state of lower energy, perhaps with a gap, may have been missed."]}, "caution": "Some of these results are doubtful; see the notes after them.", "structure": {"cell": {"a": 5.158, "c": 10.122}, "sites": [["Cu", "4a", 0, 0, 0], ["Fe", "4b", 0, 0, 0.5], ["S", "8d", 0.259, 0.25, 0.125]], "relaxed_in": "revPBE+D3", "starting_structure": "a measured one from the Crystallography Open Database"}, "values": {"longitudinal_sound_speed_of_a_polycrystal_in_km/s": 4.83, "shear_sound_speed_of_a_polycrystal_in_km/s": 1.97, "Debye_mean_of_the_sound_speeds_in_km/s": 2.21, "highest_sound_speed_in_any_direction_in_km/s": 4.99, "lowest_sound_speed_in_any_direction_in_km/s": 1.59, "acoustic_impedance_of_a_polycrystal_in_MRayl": 21.9, "Debye_temperature_from_the_elastic_constants_in_K": 257, "least_lattice_thermal_conductivity_at_300_K_by_Cahill's_model_in_W/(m_K)": 0.68, "lattice_thermal_conductivity_at_300_K_by_Slack's_formula_in_W/(m_K)": null}, "notes_on_the_results": {"notes": ["Sound, from the elastic constants by the DFT code's revPBE+D3: in a polycrystal 4.83 km/s lengthwise and 1.97 in shear, from a bulk modulus of 82.5 GPa, a shear modulus of 17.5 GPa and a density of 4.53 g/cm³. Its acoustic impedance is 21.9 MRayl.", "The three waves' speeds in km/s are 4.66, 2.26 and 2.23 along a; 4.65, 2.26 and 2.26 along c. Over all directions they range from 1.59 to 4.99.", "Debye temperature: 257 K, from a mean speed of 2.21 km/s, which is over the single crystal's directions and weights the slowest waves most.", "Cahill's model gives 0.68 W/(m K) at 300 K for the conductivity that its lattice would have as a glass, which is roughly the least that it could have.", "In revPBE+D3 it is a metal, whose electrons carry and scatter heat, so Slack's estimate is left out."], "on_the_method": {"caveats": ["D3's coefficients change steeply with this crystal's size, which may have given it a false cell, energy, modulus or magnetic order."]}}, "run_times": {"this_calculation": ["revPBE+D3 relaxation in a fixed cell for the elastic constants, 5 runs (8 atoms, 13×13×13 k-mesh, spin-polarised): from 4.0 min (6 steps) to 9.6 min (7 steps) on 16 vCPUs, summing to 31 min."]}}